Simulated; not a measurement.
{"formula": "Ta2Ru3Pd3", "space_group": "Pmmm", "property": "optical response and colour of a metal", "method": {"name": "r²SCAN", "program": "dft", "known_error": "In our tests on 21 metals, its reflectance near 633 nm missed the measured one by 4 percentage points in the median, but by 19 to 28 in copper, TiN and AuAl₂, and in an earlier test by 38 in VN."}, "notes": ["The spectrum is that of independent particles, without local fields or spin–orbit coupling. The free electrons' damping isn't calculated, but taken as 0.1 eV. The transitions between bands are smeared by 0.1 eV, and their lifetimes, which would smooth peaks and dips, are left out.", "A reflectance is a flat surface's at normal incidence, and the colour is that of its mirror reflection in daylight. They and ε are means over polarisations. The film is free-standing and has that mean ε, and the sunlight is AM1.5G. The sphere is far smaller than the wavelength, and a value for a range is a mean over photon energy.", "The lowest plasmon is taken as the first energy at which ε₁ rises through zero with an ε₂ under 2, or under 5 if that zero is sharp. The strongest peak of energy loss can lie far higher. Over 8 eV ε₁ often grazes zero, so the plasmon can be many eV wide, and another zero could have counted. Its energy hasn't been tested against measurement."], "values": {"unscreened_plasma_energy_of_free_electrons_eV": 4.89, "least_unscreened_plasma_energy_over_polarisations_eV": 3.9, "polarisation_of_plasmon_and_onset": "along b", "lowest_plasmon_eV": 9.78, "interband_onset_eV": null, "reflectance_percent": {"450 nm": 62, "550 nm": 62, "633 nm": 62, "650 nm": 62}, "permittivity_at_633_nm": {"ε1": 7.3, "ε2": 42}, "interband_ε2": {"0.5 eV": 56, "0.75 eV": 44, "1 eV": 34, "1.25 eV": 31, "1.5 eV": 31, "2 eV": 40, "3 eV": 29, "5 eV": 10}, "colour_CIELAB": {"L*": 83, "a*": 1, "b*": 0, "C*": 1}, "sunlight_absorbed_by_an_opaque_piece_percent": 38, "daylight_through_a_10_nm_film_percent": 10, "width_of_hyperbolic_range_eV": 0.0, "absorption_of_a_small_sphere_in_water_um2_per_um3": {"400 to 700 nm": 7.5, "700 to 1350 nm": 3.4}, "mean_interband_ε2_from_800_to_2500_nm": 38}, "structure": {"cell": {"a": 3.894, "b": 3.997, "c": 7.589}, "sites": [["Ta", "2q", 0, 0, 0.2439], ["Ru", "1b", 0.5, 0, 0], ["Ru", "1d", 0.5, 0, 0.5], ["Ru", "1e", 0, 0.5, 0], ["Pd", "1g", 0, 0.5, 0.5], ["Pd", "2t", 0.5, 0.5, 0.2497]], "relaxed_in": "r²SCAN", "starting_structure": "a calculated one from the Materials Project"}, "ground_state": {"method": "r²SCAN", "program": "dft", "energy_above_hull_meV_per_atom": 52, "magnetic_order": "none"}, "notes_on_the_results": {"notes": ["The free electrons' plasma energy is 4.89 eV (5.0 along a, 5.6 along b and 3.9 along c). The plasmon is given for light polarised along b, where the crystal conducts best. That polarisation's ε₁ first rises through zero at 1.53 eV, but with an ε₂ of 23 that is too damped to count as a plasmon. The lowest zero that is sharp, or has little loss, is the plasmon at 9.78 eV.", "Up to 8 eV, the mean ε₂ of the transitions between bands has a local peak of 43 at 1.9 eV. For light polarised along b, the ε₂ of the transitions between bands is already over 1 at 0.3 eV, the lowest energy that is looked at, so no onset is given. A clear window, in which it stays under 1 just above the plasmon, is looked for only where the plasmon lies under 5 eV.", "At 633 nm, depending on the polarisation, it reflects 62% along a, 58% along b and 67% along c, a contrast of 9 points.", "The absorption of a small sphere of it in water has no strong, clear peak between 0.5 and 5 eV, but rises to 42 μm² per μm³ by 5 eV. The sphere's plasmon needs ε₁ near −3.5 and a small ε₂.", "From 0.84 eV to 1.52 eV, ε₁ is negative for one polarisation and positive for another, and that is the widest of several such stretches. But to count as hyperbolic it has to be larger in size than ε₂ in both, and no such range is 0.05 eV wide. Within that stretch it comes nearest at 1.01 eV, where ε is 7.7 + 33i along a, −13 + 40i along b and 12 + 36i along c."]}, "run_times": {"this_property": ["r²SCAN single point with independent-particle optics (8 atoms, 540 k-points, 270-point k-mesh for the optics, 143 bands, k·p interpolation between the k-points): 3.7 min on 4 vCPUs (Intel Xeon)."]}}